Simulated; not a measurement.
{"formula": "Zr4GeP2", "space_group": "Cmcm", "property": "relaxed structure and formation energy", "method": {"name": "r²SCAN", "program": "dft", "known_error": "On compounds other than oxides and halides in our tests, it missed measured formation enthalpies by 0.06 eV per atom and volumes by 1.6% on average. Its competing phases and elements may have used any of our builds. Put on one zero, their energies agreed within 0.13 meV per atom in nine of ten, but about one magnetic run in fifty ended in another state."}, "notes": ["A learned potential took the relaxation's first steps, and DFT finished it. No distortion of lower symmetry was looked for, except any that an order of spins or orbitals brings, so the crystal may be unstable against one.", "The hull is built from a list of measured and predicted phases of these elements, in the same method. Most of those were relaxed by a learned potential and then loosely by DFT, which in a few left the potential's cell as it was.", "In our tests the cohesive energies of 22 transition metals missed by 0.4 eV per atom on average, and a compound carries its elements' errors in proportion.", "The states at the Fermi level are averaged over about 0.1 eV.", "A label such as Zr1 counts that element's sites, in the structure's order.", "Our list of phases has no other structure of this formula, so none was compared."], "structure": {"cell": {"a": 3.738, "b": 12.006, "c": 12.41}, "sites": [["Zr", "4a", 0, 0, 0], ["Zr", "4c", 0, 0.4412, 0.25], ["Zr", "8f", 0, 0.2721, 0.6211], ["Ge", "4c", 0, 0.104, 0.25], ["P", "8f", 0, 0.3627, 0.0619]], "relaxed_in": "r²SCAN", "before_relaxation": {"source": "a calculated one from the Alexandria database", "space_group": "Cmcm", "cell": {"a": 3.758, "b": 11.979, "c": 12.456}, "sites": [["Zr", "4a", 0, 0, 0], ["Zr", "4c", 0, 0.4406, 0.25], ["Zr", "8f", 0, 0.2716, 0.6211], ["Ge", "4c", 0, 0.1048, 0.25], ["P", "8f", 0, 0.3629, 0.0617]]}}, "values": {"formation_energy_eV_per_atom": -1.2, "energy_above_hull_meV_per_atom": 62, "cohesive_energy_eV_per_atom": 5.97, "band_gap_eV": 0.0, "states_at_fermi_level_per_eV_per_atom": 0.32, "unenhanced_sommerfeld_coefficient_mJ_per_K2_per_mol_of_atoms": 0.75, "density_g_per_cm3": 5.96, "volume_Å3_per_atom": 19.89, "magnetic_order": "none", "dimensions_of_bonding": 3, "is_polar": false, "nearest_neighbours_Å": {"Zr–P": 2.52, "Zr–Ge": 2.7}, "neighbours": {"Zr1": "4 P at 2.61 Å, 2 Ge at 3.34 Å and 12 Zr at 3.60 to 3.74 Å", "Zr2": "2 P at 2.52 Å, 2 Ge at 2.70 Å and 12 Zr at 3.55 to 3.80 Å", "Zr3": "3 P (1 at 2.52 and 2 at 2.58 Å), 2 Ge at 2.87 Å and 11 Zr at 3.20 to 3.80 Å", "Ge": "8 Zr (2 at 2.70, 4 at 2.87 and 2 at 3.34 Å)", "P": "6 Zr (2 at 2.52, 2 at 2.58 and 2 at 2.61 Å) [PZr₆ octahedron]"}, "shortest_distances_of_other_pairs_Å": {"Ge–Ge": 3.74}, "lowest_mixture_of_other_formulas": [{"formula": "Zr3P2", "space_group": "Pnma", "share_of_atoms": 0.536, "formation_energy_eV_per_atom": -1.387, "structure_is_by_analogy": true}, {"formula": "Zr5Ge4", "space_group": "P4_12_12", "share_of_atoms": 0.321, "formation_energy_eV_per_atom": -0.921, "structure_is_from": "the Materials Project"}, {"formula": "ZrP", "space_group": "P6_3/mmc", "share_of_atoms": 0.143, "formation_energy_eV_per_atom": -1.557, "structure_is_from": "the Materials Project"}], "energy_above_that_mixture_meV_per_atom": 62}, "notes_on_the_results": {"notes": ["Through its 4 P, Zr1 shares edges with 4 Zr, and corners with 12 Zr (Zr–P–Zr 90 to 179°). Through its 2 P, Zr2 shares corners with 10 Zr (Zr–P–Zr 88 to 176°). Through its 3 P, Zr3 shares edges with 3 Zr, and corners with 9 Zr (Zr–P–Zr 88 to 179°). That count leaves out Ge.", "The formation energy is relative to ω-Zr (lower in r²SCAN than its usual form), diamond Ge and black P (measured enthalpies usually start from red P or else from white P, which lies higher).", "No lower state came from starting with parallel spins."]}, "run_times": {"relaxation_and_ground_state": ["The learned potential PET-MAD, first guess at the structure, which DFT may not use (14 atoms): 10 s on 4 vCPUs (AMD EPYC).", "r²SCAN single point, 2 runs (14 atoms): 16 s (180 k-points, light settings) and 19 s (40 k-points, spin-polarised) on 4 vCPUs (Intel Xeon).", "r²SCAN single point, 3 runs (14 atoms): from 10 s (180 k-points, spin-polarised, light settings) to 23 s (324 k-points) on 16 vCPUs, summing to 44 s.", "r²SCAN relaxation (14 atoms, 180 k-points, 6 steps): 13 s on 16 vCPUs (AMD EPYC).", "r²SCAN single point with band energies (14 atoms, 192 k-points, bands at 147 k-points): 18 s on 16 vCPUs (AMD EPYC).", "Together these used 23 vCPU-minutes."]}}